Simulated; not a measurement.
{"formula": "CaPtO3", "space_group": "R-3", "property": "spin–orbit splittings at the band edges", "method": {"name": "r²SCAN with spin–orbit coupling", "program": "dft", "known_error": "In our tests on 11 semiconductors with no atom heavier than tellurium, r²SCAN's split-off energies were typically 5% under the measured ones (in Carrier and Wei, arXiv:cond-mat/0403409), while its gaps are usually too narrow, and its spin splittings have had only one test against measurement (Sakano et al., arXiv:1205.3005)."}, "notes": ["The bands, and so the gap, were made self-consistent with spin–orbit coupling, with no atom moved.", "The crystal has an inversion, which with time reversal keeps every level twofold, so no band's spins are split.", "Coordinates of k are in the reciprocal axes of the conventional cell.", "The remaining notes are on the crystal's structure and ground state.", "In our tests on compounds of Rh, Ir, Pd, Pt or Au with oxygen or a halogen, the gap in r²SCAN was typically 30 to 50% narrower than HSE06's, which may itself be too wide."], "structure": {"cell": {"a": 5.434, "c": 14.948}, "sites": [["Ca", "6c", 0, 0, 0.1375], ["Pt", "6c", 0, 0, 0.3386], ["O", "18f", 0.0162, 0.3765, 0.9274]], "relaxed_in": "r²SCAN", "starting_structure": "a calculated one from the Open Quantum Materials Database"}, "values": {"r²SCAN_gap_without_the_coupling_eV": 2.09, "r²SCAN_gap_with_the_coupling_eV": 2.06, "valence_top_at": "near k = (0.16, 0.44, 0.03)", "conduction_bottom_at": "near k = (0.67, −0.35, 0.4)", "valence_spin_splitting_meV": 0, "valence_spin_splitting_coefficient_α_eV_Å": 0, "conduction_spin_splitting_meV": 0, "conduction_spin_splitting_coefficient_α_eV_Å": 0}, "ground_state": {"method": "r²SCAN", "program": "dft", "energy_above_hull_meV_per_atom": 76, "magnetic_order": "none"}, "notes_on_the_results": {"notes": ["Without the coupling, neither edge is a threefold level that lies clear of the other bands, so no split-off energy is given.", "The remaining notes are on the crystal's structure and ground state.", "The crystal lies 76 meV per atom above another structure of this formula, a measured one (COD 9010961) in space group Cmcm."]}, "run_times": {"this_property": ["r²SCAN+SOC single point with band energies (10 atoms, 81 k-points, with a search for the band edges over many further k-points): 11 s on 16 vCPUs (Intel Xeon)."]}}